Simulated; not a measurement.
{"formula": "Sr3(SH)4S", "space_group": "P-3m1", "property": "electric field gradients and quadrupole couplings", "method": {"name": "r²SCAN+rVV10", "program": "dft", "known_error": "In our tests on 74 crystals, 83 quadrupole couplings of various elements lay typically 10% from the measured ones, and within 25% four times in five, though small ones can be far off."}, "notes": ["The gradients are for atoms at rest. Vzz is the tensor's principal value of largest size. A coupling is the size of eQVzz/h, for the isotope's tabulated quadrupole moment Q (Stone, IAEA, INDC(NDS)-0833, 2021). A site's number counts its element's sites in the structure's order.", "Our tests had no ²H.", "The remaining notes are on the crystal's structure and ground state.", "The gap in r²SCAN+rVV10 is typically 20 to 30% too narrow, by our tests."], "structure": {"cell": {"a": 4.486, "c": 15.626}, "sites": [["Sr", "1a", 0, 0, 0], ["Sr", "2d", "1/3", "2/3", 0.3918], ["H", "2d", "1/3", "2/3", 0.1777], ["H", "2d", "1/3", "2/3", 0.7865], ["S", "1b", 0, 0, 0.5], ["S", "2d", "1/3", "2/3", 0.0919], ["S", "2d", "1/3", "2/3", 0.7006]], "relaxed_in": "r²SCAN+rVV10", "starting_structure": "a calculated one, made by putting other elements into a structure from the Materials Project or the Crystallography Open Database and relaxing it with the learned potential PET-OMat"}, "values": {"sites": {"Sr1": {"Vzz_1e21_V_per_m2": 1.59, "asymmetry": 0.0, "isotope": "87Sr", "quadrupole_coupling_size_MHz": 11.7, "highest_NQR_line_MHz": 1.95}, "Sr2": {"Vzz_1e21_V_per_m2": 1.83, "asymmetry": 0.0, "isotope": "87Sr", "quadrupole_coupling_size_MHz": 13.5, "highest_NQR_line_MHz": 2.25}, "H1": {"Vzz_1e21_V_per_m2": 2.31, "asymmetry": 0.0, "isotope": "2H", "quadrupole_coupling_size_MHz": 0.16, "highest_NQR_line_MHz": 0.12}, "H2": {"Vzz_1e21_V_per_m2": 2.24, "asymmetry": 0.0, "isotope": "2H", "quadrupole_coupling_size_MHz": 0.155, "highest_NQR_line_MHz": 0.116}, "S1": {"Vzz_1e21_V_per_m2": -2.04, "asymmetry": 0.0, "Vzz_axis": "along c", "isotope": "33S", "quadrupole_coupling_size_MHz": 3.42, "highest_NQR_line_MHz": 1.71}, "S2": {"Vzz_1e21_V_per_m2": 17.2, "asymmetry": 0.0, "Vzz_axis": "along c (towards a neighbouring H)", "isotope": "33S", "quadrupole_coupling_size_MHz": 28.9, "highest_NQR_line_MHz": 14.4}, "S3": {"Vzz_1e21_V_per_m2": 17.0, "asymmetry": 0.0, "Vzz_axis": "along c (towards a neighbouring H)", "isotope": "33S", "quadrupole_coupling_size_MHz": 28.5, "highest_NQR_line_MHz": 14.2}}}, "ground_state": {"method": "r²SCAN+rVV10", "program": "dft", "energy_above_hull_meV_per_atom": 57, "magnetic_order": "none"}, "notes_on_the_results": {"notes": ["By Löwdin's projections, S1's p orbital along the axis of Vzz holds 1.65 electrons, and the two across it 1.62 each on average; S2's p orbital along the axis of Vzz holds 1.21 electrons, and the two across it 1.77 each on average; S3's p orbital along the axis of Vzz holds 1.22 electrons, and the two across it 1.76 each on average. These counts move charge from anions to cations, so they compare only between sites with like neighbours, and to about 0.03 electron. In our tests such counts followed large changes of a gradient, but not always those of about 10%."]}, "run_times": {"this_property": ["r²SCAN+rVV10 single point with electric field gradients (12 atoms, 225 k-points): 32 s on 4 vCPUs (Intel Xeon).", "r²SCAN+rVV10 single point (12 atoms, 225 k-points): 35 s on 4 vCPUs (Intel Xeon).", "Together these used 4.5 vCPU-minutes."]}}